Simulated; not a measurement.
{"formula": "Ca2Pd5Ge2", "space_group": "P4/mmm", "property": "Bader charges", "method": {"name": "r²SCAN, with Bader's analysis of the density", "program": "our DFT code", "known_error": "In our tests on over 100 crystals, our DFT code's and VASP's mean charges of an element differed by 0.01 e in the median, and by about 0.3 e at most, in perchlorates, where our DFT code's match a calculation with all the electrons."}, "notes": ["Sites are numbered by element in the order of the structure's list, and are given only where an element's atoms differ by 0.05 e or more.", "A Bader charge is not an oxidation state: in a salt it's usually smaller, and in an alloy it also counts how the atoms share the space.", "Our own script averages the atoms' charges, and gives any maximum of the density on a bond between two like atoms of a non-metal or metalloid to those atoms.", "Electrons between the atoms, as in an electride, count as an atom's unless the density has a maximum there."], "structure": {"cell": {"a": 4.234, "c": 9.025}, "sites": [["Ca", "1a", 0, 0, 0], ["Ca", "1b", 0, 0, 0.5], ["Pd", "1c", 0.5, 0.5, 0], ["Pd", "4i", 0, 0.5, 0.2252], ["Ge", "2h", 0.5, 0.5, 0.3591]], "relaxed_in": "r²SCAN", "starting_structure": "a calculated one from the Alexandria database"}, "values": {"mean_charges_e": {"Ca": 1.4, "Pd": -0.56, "Ge": -0.01}, "charges_of_unlike_sites_e": {"Ca1": 1.35, "Ca2": 1.46}, "mean_basin_volumes_Å3": {"Ca": 12.7, "Pd": 20.1, "Ge": 17.9}}, "ground_state": {"method": "r²SCAN", "program": "our DFT code", "energy_above_hull_meV_per_atom": 42, "magnetic_order": "none"}, "run_times": {"this_property": ["Our DFT code, r²SCAN single point with Bader charges (9 atoms, 576 k-points): 26 s on 4 vCPUs (AMD EPYC)."]}}